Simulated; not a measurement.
{"step": "HCOOH* → COOH* + H*", "face": "Rh(111)", "about": "Part of a network of reactions for the thermal atomic layer deposition of Rh on itself. The slab was cut from the crystal at rev-vdW-DF2's lattice (a = 3.811 Å), and is 6.6 Å thick, with its lowest 50% of atoms held. In rev-vdW-DF2's tests of this slab with Cl, CO and an adatom, a finer k-mesh than the energies' moved an energy of adsorption by up to 0.01 eV (0.6%), a wider cell (where the site was the same) by 0.04 eV (2.1%), and more held layers by 0.06 eV (3.0%), where the percentages are of those energies' mean size. The clean slab has no moment in rev-vdW-DF2, but r²SCAN+rVV10 has a magnetic state that is 3 meV an atom lower, which isn't used.", "method": "Plane-wave PAW DFT in our DFT code. rev-vdW-DF2 made the structures and vibrations, from starts that learned potentials proposed, and r²SCAN+rVV10, optB88-vdW and RPBE are single points on those structures. optB88-vdW is close kin to rev-vdW-DF2, so their agreement shows little, and RPBE has no dispersion, so it binds large fragments too weakly. A star marks what is adsorbed. Each fragment is alone in its cell on a clean face, where a film that grows is crowded and rough. Energies are electronic, with no zero-point energy unless they say so. The slab is Rh64, with its lowest 32 atoms held, in a cell of 1.01 nm² by 25 Å, with a dipole correction. Its k-mesh is 2×2 shifted for structures and 3×3 shifted for energies, which are extrapolated from a Gaussian smearing of 0.2 eV. Each energy had a search for lower electronic states. rev-vdW-DF2's also tested for a magnet, and the other methods have spin only where it found one. Wavenumbers are with the slab held still, so by the reduced mass the stretch of a bond to one of its atoms is too low, by up to about half where that atom is much the lighter. Reactants and products are each at their lowest found, and apart, from runs that aren't among those timed here. Free molecules and solids were relaxed in rev-vdW-DF2 too, in cells and meshes of their own, and each method has one cutoff for them and the slab. Atoms count as bonded within 1.22 times the sum of their covalent radii plus 0.1 Å, and hollows of different stacking aren't told apart.", "search": "The learned potential PET-MAD began 18 scans and 40 guesses with the bonds half made, and refined the lowest, which it also tried at 24 other places. Another learned potential climbed from 32 copies of the lowest tops. DFT tried 3 of the lowest paths, and a lower one may exist. Moves between sites and conformers are taken to be faster than the step. One calculator jumped between all these structures, which is the likely cause of any warning on its trajectory's energy.", "known_errors": ["Against 15 barriers of small molecules on Ru, Rh, Ir and NiAl, derived from measurements (three are those of functionals that match molecular beams, one of them RPBE), the mean absolute error was 0.41 eV (46% of the mean size) in rev-vdW-DF2, 0.50 (55%) in r²SCAN+rVV10, 0.35 (39%) in optB88-vdW and 0.16 (18%) in RPBE. On average rev-vdW-DF2 put the 7 from the gas 0.56 eV (77%) too low, the 5 splittings on the surface 0.29 eV (31%) too low and the 3 recombinations 0.28 eV (22%) too high. In rev-vdW-DF2, 29 differences between them of over 0.2 eV (0.87 on average) were 58% off, and 86% had the right sign. So rev-vdW-DF2 missed our pass mark (0.2 eV and 25%, with differences under 50% off and 85% right in sign). RPBE met it. Trends between faces are barely tested. No measured case had a halogen, a precursor or a large ligand, or was on Mo or a silicide.", "A random 162 steps were searched again on PET-MAD alone, about three times as hard and from another seed. In rev-vdW-DF2 its top was over 0.1 eV lower (about 14% of a typical barrier) in 24, and that much higher in 11. Only 10 of the lower ones were converged saddles that lead to the products, and those were at most 0.5 eV lower.", "As a test of the program alone, VASP made r²SCAN+rVV10 single points on the same structures for 1099 steps of smaller fragments without spin. Its barriers differed from our DFT code's by a mean 0.004 eV (0.6% of their mean size), and by at most 0.03."], "outcome": "The top is a saddle that was converged on DFT's forces, with a negative curvature along its mode. DFT relaxations from its two sides gave the structures before and after it. Those could stop at 0.05 eV/Å, so either may be a shelf and no true minimum. The saddle's mode hardly changes the reacting C–H distance, so it's mainly another motion, such as a turn, a slide or an approach to the slab.", "top_above_the_reactants_eV": {"rev-vdW-DF2": 0.46, "r²SCAN+rVV10": 0.41, "optB88-vdW": 0.49, "RPBE": 0.62, "range": "0.21 eV, 42% of their mean size (0.08 eV without RPBE)"}, "top_above_the_free_molecule_eV": {"rev-vdW-DF2": -0.28, "r²SCAN+rVV10": -0.53, "optB88-vdW": -0.28, "RPBE": 0.53, "range": "1.06 eV, 262% of their mean size (0.25 eV without RPBE)", "signs": "differ, but only by RPBE's"}, "reaction_energy_eV": {"rev-vdW-DF2": -0.59, "r²SCAN+rVV10": -0.75, "optB88-vdW": -0.5, "RPBE": -0.41, "range": "0.34 eV, 60% of their mean size (0.25 eV without RPBE)", "signs": "agree"}, "rates": {"about": "By transition-state theory, at kT/h over the highest in free energy of the top and the two sides, with no tunnelling, diffusion or count of equivalent paths. Where two fragments meet, a constant is per site, and is to be multiplied by both coverages. The adsorbate's atoms vibrate harmonically on a rigid slab, with imaginary modes and those under 50 cm⁻¹ raised to that, which understates the entropy of what is loosely bound.", "°C": [200, 300, 400], "forward": {"rev-vdW-DF2_zero_point_change_to_the_top_eV": -0.06, "rev-vdW-DF2_prefactor_over_the_top_at_300_°C_per_s": "3.2e+12", "log10_rate_constant_per_s": {"rev-vdW-DF2": [8.2, 9.0, 9.6], "r²SCAN+rVV10": [8.8, 9.5, 9.9], "optB88-vdW": [7.8, 8.7, 9.3], "RPBE": [6.5, 7.6, 8.3], "range": [2.3, 1.9, 1.6], "range_without_RPBE": [1.0, 0.8, 0.6]}}, "backward": {"rev-vdW-DF2_zero_point_change_to_the_top_eV": 0.05, "rev-vdW-DF2_prefactor_over_the_top_at_300_°C_per_s": "1.6e+13", "log10_rate_constant_per_s": {"rev-vdW-DF2": [1.5, 3.6, 5.1], "r²SCAN+rVV10": [0.4, 2.7, 4.3], "optB88-vdW": [2.0, 4.0, 5.4], "RPBE": [1.6, 3.7, 5.1], "range": [1.6, 1.3, 1.1], "range_without_RPBE": [1.6, 1.3, 1.1]}}, "from_the_gas": {"about": "Of an ideal gas that is trapped at every collision, and then either leaves or takes this step, on 15 sites a nm².", "collisions_per_site_and_s_at_10_Pa": [12000.0, 11000.0, 10000.0], "log10_chance_per_collision": {"rev-vdW-DF2": [-0.8, -1.2, -1.5], "r²SCAN+rVV10": [0.0, 0.0, -0.2], "optB88-vdW": [-0.8, -1.3, -1.5], "RPBE": [-9.4, -8.4, -7.6], "range": [9.4, 8.4, 7.4], "range_without_RPBE": [0.8, 1.3, 1.3]}}}, "in_rev-vdW-DF2": {"apart": {"HCOOH*": "O to 1 Rh", "H*": "H to 3 Rh", "COOH*": "O to 1 Rh; C to 1 Rh"}, "along_the_path": {"before": {"eV_against_the_top_on_the_structures_mesh": -0.03, "parting_C2–H3_Å": 1.11, "bonded": "O to 1 Rh; C to 1 Rh"}, "top": {"eV_against_the_top_on_the_structures_mesh": 0.0, "parting_C2–H3_Å": 1.15, "bonded": "O to 1 Rh; C to 1 Rh"}, "after": {"eV_against_the_top_on_the_structures_mesh": -0.82, "parting_C2–H3_Å": 2.46, "bonded": "O to 1 Rh; C to 1 Rh; H to 3 Rh"}}, "at_the_top": {"bonds_to_the_slab_Å": {"O1–Rh(s)": [2.11], "C2–Rh(s)": [2.2]}, "own_bonds_Å": {"O1–C2": 1.28, "C2–H3": 1.15, "C2–O4": 1.35, "O4–H5": 0.98}, "bader_charge_e": -0.2, "bader_charges_e": {"O1": -1.06, "C2": 1.26, "H3": 0.09, "O4": -1.06, "H5": 0.57}, "work_function_eV": {"clean": 5.43, "with_it": 5.04}, "d_band_centre_of_the_bonded_atoms_when_clean_eV": -1.77, "largest_move_of_a_slab_atom_Å": 0.13, "wavenumbers_cm-1": "145i 65 84 127 183 258 501 621 718 1068 1127 1254 1386 2441 3551", "structure_Å": "O1 0.00 0.00 2.08; C2 -1.28 0.01 2.14; H3 -1.89 -0.95 2.01; O4 -1.90 0.87 2.97; H5 -1.25 1.55 3.23; Rh(s) 0.60 -0.27 0.08; Rh(s) -2.13 -0.25 0.12"}}, "notes": ["No barrier was sought between the gas and its adsorbed state."], "run_times": ["a search for a fragment's poses with the learned potential PET-MAD (69 atoms): 564 s on 16 vCPUs (AMD EPYC).", "a search for a step's saddles with the learned potential PET-MAD (69 atoms): 1,164 s on 16 vCPUs (AMD EPYC).", "rev-vdW-DF2 search for a saddle and its ends in our DFT code, with the learned potential PET-MAD choosing the steps (69 atoms): 864 s on 16 vCPUs (AMD EPYC).", "rev-vdW-DF2 relaxation of a slab in our DFT code (64 atoms): 27 s on 16 vCPUs (AMD EPYC).", "rev-vdW-DF2 single point on a slab in our DFT code, with a search for lower electronic states, 3 runs (64 to 69 atoms): 18 to 441 s each on 16 vCPUs (AMD EPYC).", "r²SCAN+rVV10 single point on a slab in our DFT code, with a search for lower electronic states, 2 runs (64 to 69 atoms): 101 to 188 s each on 16 vCPUs (AMD EPYC).", "optB88-vdW single point on a slab in our DFT code, with a search for lower electronic states, 2 runs (64 to 69 atoms): 40 to 71 s each on 16 vCPUs (AMD EPYC).", "RPBE single point on a slab in our DFT code, with a search for lower electronic states, 2 runs (64 to 69 atoms): 29 to 50 s each on 16 vCPUs (AMD EPYC).", "searches for saddles and their ends with a learned potential, and not DFT (69 atoms): 33 s on one shared H100.", "rev-vdW-DF2 force constants of an adsorbate by finite differences in our DFT code (69 atoms): 688 s on 16 vCPUs (AMD EPYC)."]}